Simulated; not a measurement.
{"formula": "B4C", "space_group": "R-3m", "property": "an insulator's gap by self-consistent GW, the same whatever the starting functional", "method": {"name": "QSGW, starting from the crystal as relaxed in r²SCAN", "program": "VASP 6.6.1; our DFT code", "as_run": ["QSGW, by VASP on top of our DFT code's G₀W₀, on the structure that r²SCAN relaxed in our DFT code, without spin–orbit coupling or phonons. Starting from HSE06, the levels and orbitals are iterated in both G and the screening."], "by_quantity": ["band gap, least direct gap: QSGW"], "in_general": "Quasiparticle self-consistent GW iterates the levels and orbitals until they reproduce themselves, so it doesn't depend on the starting functional. Its screening lacks the attraction between electrons and holes and is too weak, so its gaps were 0.55 eV wider than measured ones on average over 154 crystals (Großmann and colleagues, 2025). Spin–orbit coupling and phonons, which both narrow gaps, are left out. Our DFT code calculates the first step and VASP the further cycles. Our own scripts extrapolate the first step in plane waves and k-points, add the cycles' change, corrected for their coarse mesh, and interpolate onto denser bands.", "caveats": ["This is the ideal B₁₂(CCC) structure that was first published. Real boron carbide has mostly B₁₁C icosahedra and C–B–C chains, and a model of that is calculated apart."]}, "notes": ["QSGW, by VASP on top of our DFT code's G₀W₀, on the structure that r²SCAN relaxed in our DFT code, without spin–orbit coupling or phonons. Starting from HSE06, the levels and orbitals are iterated in both G and the screening."], "values": {"band_gap_by_QSGW_in_eV": 2.93, "least_direct_gap_by_QSGW_in_eV": 2.93}, "structure": {"cell": {"a": 5.632, "c": 12.076}, "sites": [["B", "18h", 0.1079, 0.8921, 0.3861], ["B", "18h", 0.166, 0.834, 0.1404], ["C", "3a", 0, 0, 0], ["C", "6c", 0, 0, 0.1098]], "relaxed_in": "r²SCAN", "starting_structure": "a calculated one from the Materials Project"}, "notes_on_the_results": {"notes": ["Band gap by QSGW: 2.93 eV, direct, at the zone-boundary point k = (0.5, 0, 0.5). Other k-points, in another valley or along a flat band, lie so near an edge in energy that whether the gap is direct is too close to tell. Here k is in the reciprocal axes of the conventional cell.", "Between the two edge states HSE06 gives a gap of 2.55 eV, one step of GW from it gives 2.88 and QSGW gives 2.93."], "on_the_method": {"caveats": ["The numerical error is about ±0.17 eV, its largest part from interpolating between the mesh's k-points."], "uncertainty_of_the_calculation": {"band gap": "0.17 eV"}}}, "run_times": {"this_calculation": ["Our DFT code, G₀W₀@HSE06 quasiparticle energies with their ground state, 2 runs (15 atoms, 275 bands, 100 eV screening cutoff): 84 s (3×3×3 k-mesh) and 2.9 min (4×4×4 k-mesh) on 4 vCPUs (Intel Xeon).", "Our DFT code, G₀W₀@r²SCAN quasiparticle energies with their ground state, 4 runs (15 atoms, 4 k-points): from 5 s (275 bands, 100 eV screening cutoff) to 3.5 min (2,033 bands, 400 eV screening cutoff) on 4 vCPUs (Intel Xeon), summing to 5.3 min.", "Our DFT code, r²SCAN single point with band energies (15 atoms, 80 k-points, bands at 5 k-points): 4 s on 4 vCPUs (Intel Xeon)."]}}